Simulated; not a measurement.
{"formula": "Zn2Ga3Sn", "space_group": "Cmcm", "property": "plasma frequency and Fermi velocity", "method": {"name": "r²SCAN", "program": "The DFT code and BoltzTraP2 26.3.1", "known_error": "In our tests on 28 metals, its plasma frequencies missed the measured ones by 13% in the median and were mostly too high, most of all in the magnets Fe and FeSn, at 1.7 and 2.6 times the measured."}, "notes": ["BoltzTraP2 interpolated the bands from 7378 irreducible k-points. The sums over the Fermi surface are at 300 K, without spin–orbit coupling. The plasma frequency is Drude's, unscreened. All electrons are taken to have one mean free path λ, which isn't calculated. Correlations that make electrons heavier are left out.", "The remaining notes are on the crystal's structure and ground state.", "r²SCAN puts grey tin, the reference for Sn, about 0.1 eV per atom too far below white tin, the metal (against the real difference in Mehl et al., arXiv:2010.07168). So a metal's formation energy can be about 0.1 eV too high for each Sn atom, as our fit to measured intermetallics also finds, with a wide scatter. That changes its energy above the hull only where elemental Sn is a competing phase."], "values": {"plasma_frequency_eV": 7.54, "rms_fermi_velocity_1e5_m_per_s": 11.1, "resistivity_times_mean_free_path_1e-16_ohm_m2": 10.1, "lowest_plasma_frequency_eV": 7.25, "highest_plasma_frequency_eV": 7.99, "resistivity_times_mean_free_path_along_best_axis_1e-16_ohm_m2": 9.14, "resistivity_times_mean_free_path_along_worst_axis_1e-16_ohm_m2": 10.8}, "structure": {"cell": {"a": 9.251, "b": 8.968, "c": 5.35}, "sites": [["Zn", "8e", 0.2611, 0, 0], ["Ga", "4c", 0, 0.0233, 0.25], ["Ga", "8g", 0.15, 0.7426, 0.25], ["Sn", "4c", 0, 0.3405, 0.25]], "relaxed_in": "r²SCAN", "starting_structure": "a calculated one from the Alexandria database"}, "ground_state": {"method": "r²SCAN", "program": "dft", "energy_above_hull_meV_per_atom": 126, "magnetic_order": "none"}, "notes_on_the_results": {"notes": ["The plasma frequency is 7.99 eV along c, 7.36 along a and 7.25 along b, with a root mean square of 7.54. On their own k-mesh, these sums have 0.33 states per eV and atom at the Fermi level.", "The resistivity times λ is 9.14 × 10⁻¹⁶ Ω m² along c, 10.7 along a and 10.8 along b, with a harmonic mean of 10.1."]}, "run_times": {"this_property": ["r²SCAN single point with band energies, 15 runs (12 atoms, 200 k-points): from 9 s (bands at 155 k-points) to 50 s (bands at 320 k-points) on 16 vCPUs, summing to 5.9 min.", "BoltzTraP2, band interpolation and Boltzmann transport, 5 runs (12 atoms): from 8 s (6 bands, 64 irreducible k-points) to 51 s (7 bands, 2,743 irreducible k-points) on 4 vCPUs (AMD EPYC), summing to 97 s.", "BoltzTraP2, band interpolation and Boltzmann transport (12 atoms, 7 bands, 7,378 irreducible k-points): 2.8 min on 32 vCPUs (Intel Xeon).", "Together these used 3.2 vCPU-hours."]}}